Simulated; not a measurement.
{"formula": "Ag3PdBr8", "space_group": "R-3m", "property": "magnetocrystalline anisotropy and orbital moments", "method": {"name": "r²SCAN with spin–orbit coupling, by second variation with a local stand-in for r²SCAN's exchange–correlation kernel in the spins' response", "program": "dft", "known_error": "On 20 ferromagnetic metals in our tests, given their measured structures and orders, it had the measured easy direction for 15 and the anisotropy constant within a factor of two for 10, but another order can reverse its sign."}, "notes": ["These values belong to the calculated collinear order, which may well not be the real one, and another order would have others.", "The finest k-mesh has 1,000 points, with 177 empty bands and a smearing of 0.1 eV.", "An element's sites are numbered as they come in the structure.", "The remaining notes are on the crystal's structure and ground state.", "Without a U, r²SCAN+rVV10 can turn an insulating oxide or halide with moments into a metal.", "r²SCAN+rVV10 can give a metal moments that are too large, or that the real one lacks, and can choose the wrong order."], "caution": "The crystal's structure or ground state is in some doubt; see the notes after the results.", "values": {"anisotropy_constant_MJ_per_m3": null}, "structure": {"cell": {"a": 7.946, "c": 17.675}, "sites": [["Ag", "9d", 0.5, 0, 0.5], ["Pd", "3b", 0, 0, 0.5], ["Br", "6c", 0, 0, 0.2427], ["Br", "18h", 0.147, 0.853, 0.5849]], "relaxed_in": "r²SCAN+rVV10", "starting_structure": "a calculated one from the Alexandria database"}, "ground_state": {"method": "r²SCAN+rVV10", "program": "dft", "energy_above_hull_meV_per_atom": 43, "magnetic_order": "ferromagnetic", "kind_of_order_is_decided_in_this_method": false}, "notes_on_the_results": {"notes": ["None of the figures below is given as a value, since it is an oxide or a halide that comes out as a metal, which is often false and then spoils the anisotropy.", "Spin–orbit coupling is added to the collinear state by second variation. In r²SCAN the spin moments within atomic spheres are Ag 0.14, Pd 0.10, Br1 0.20, Br2 0.05 μB. The net spin moment gives μ₀M = 0.05 T. The magnetic atoms are taken to be those of Ag and Pd.", "The spins come out lying in the plane at right angles to c. Along c they cost 0.0106 meV per magnetic atom more, so K = −0.0211 MJ/m³, to within about 0.0151 from the k-points and their smearing.", "Orbital moments within atomic spheres, in second variation, with the spins along c and then along b, and positive where parallel to the atom's spin: Ag 0.020 and 0.013; Pd 0.010 and 0.012; Br1 0.008 and 0.016; Br2 0.003 and 0.004 μB.", "The remaining notes are on the crystal's structure and ground state.", "The crystal's relaxation began in space group C2/m with 12 atoms in the primitive cell, and ended within 0.03 Å of the higher symmetry of space group R-3m.", "The magnetic order is undecided, since a rougher run with opposed spins, which are slight within the atomic spheres, ended near or below parallel spins and wasn't followed up."]}, "run_times": {"this_property": ["r²SCAN single point with force-theorem magnetic anisotropy, 2 runs (12 atoms, 5×5×5 k-mesh, spin-polarised): 90 s and 9.9 min (10×10×10 k-mesh for the non-self-consistent bands) on 16 vCPUs (Intel Xeon).", "pymatgen, Ewald sums of magnetic dipoles: 1 s on 4 vCPUs (AMD EPYC).", "Together these used 3.0 vCPU-hours."]}}